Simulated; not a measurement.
{"formula": "CuAgGa2", "space_group": "R3m", "property": "orbital make-up of the electronic states", "method": {"name": "r²SCAN, with Löwdin's projections of the states", "program": "our DFT code", "known_error": "In our tests on 61 crystals, our DFT code and VASP agreed within 0.05 eV on a centre and 1 point on a share nine times in ten, but another choice of orbitals often changes a share by 10 to 60% of itself, and typically moves a centre by 0.1 eV, or by 0.3 for an early metal's d and 0.7 for a metal's p."}, "notes": ["Our DFT code projects the states on free atoms' orbitals, made orthogonal by Löwdin's method, and our own script averages over energy, so counts and shares are approximate.", "A shell's centre is the mean energy of the middle 80% of its filled states, over all its element's atoms, and its marks are the means around their 10% and 90% points. Its count includes its share of the bonds, so a formally empty shell has one too.", "Energies are from the Fermi level, and states are counted down to −12 eV, or −17 for Ga 4s and Ga 4p. A shell may have gaps between its marks, so its centre is a mean and needn't be a level. Weight in a distant band can pull a mark far out, and the centre too.", "Densities of states are of both spins, and are converged to about 5%, except beside narrow peaks and in dips. Those at the Fermi level are averaged over about 0.1 eV, so beside a steep edge they take in its tail.", "The rest of the states lies in shells that aren't named, such as most elements' outer s, or in no orbital, as between the atoms. Most metals' empty p shells aren't projected on, so their neighbours' counts and shares take in part of that weight."], "values": {"filled_shells": {"Cu 3d": {"electrons_per_atom": 9.7, "centre_eV": -3.51, "lower_mark_eV": -4.5, "upper_mark_eV": -2.5}, "Ag 4d": {"electrons_per_atom": 9.8, "centre_eV": -5.45, "lower_mark_eV": -6.8, "upper_mark_eV": -4.1}, "Ga 4s": {"electrons_per_atom": 1.3, "centre_eV": -6.31, "lower_mark_eV": -10.3, "upper_mark_eV": -1.2}, "Ga 4p": {"electrons_per_atom": 2.3, "centre_eV": -4.23, "lower_mark_eV": -8.8, "upper_mark_eV": -0.8}}, "states_at_the_fermi_level_per_eV_per_atom": 0.3, "mean_states_per_eV_per_atom_in_ranges_from_the_fermi_level": {"−1.5 to 0 eV": 0.32, "−0.3 to 0 eV": 0.31, "0 to 0.3 eV": 0.33, "0 to 1.5 eV": 0.28}, "shares_at_the_fermi_level_percent": {"Ga 4p": 51, "Ga 4s": 19, "Cu 3d": 9, "Ag 4d": 5, "the rest": 15}, "states_at_the_fermi_level_per_eV_per_atom_of_its_element": {"Cu 3d": 0.11, "Ag 4d": 0.063, "Ga 4s": 0.12, "Ga 4p": 0.31}}, "structure": {"cell": {"a": 2.898, "c": 25.354}, "sites": [["Cu", "3a", 0, 0, 0], ["Ag", "3a", 0, 0, 0.1653], ["Ga", "3a", 0, 0, 0.4097], ["Ga", "3a", 0, 0, 0.5891]], "relaxed_in": "r²SCAN", "starting_structure": "a calculated one from the Alexandria database"}, "ground_state": {"method": "r²SCAN", "program": "our DFT code", "energy_above_hull_meV_per_atom": 111, "magnetic_order": "none"}, "notes_on_the_results": {"notes": ["Within 1.5 eV of the Fermi level the density of states, per eV and atom and averaged over about 0.1 eV, is highest (0.36) at −1.40 eV. Within 1.5 eV of the Fermi level it is lowest (0.24) at +0.75 eV."]}, "run_times": {"this_property": ["Our DFT code, r²SCAN single point with density of states (4 atoms, 14×14×14 k-mesh, 26×26×26 k-mesh for the density of states): 24 s on 16 vCPUs (AMD EPYC)."]}}